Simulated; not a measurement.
{"formula": "SrGe4O9", "space_group": "P321", "property": "core-level binding energy in X-ray photoemission", "of": {"line": "Ge 3d5/2"}, "method": {"name": "HSE06 without the valence electrons' spin–orbit coupling, with a core electron taken out of one atom in a supercell of 84 atoms, and the valence electrons relaxed (ΔSCF)", "program": "dft", "known_error": "In our tests without moments, this calculation in HSE06 put 15 measured lines of elements past Ti too low by 0.4 to 2.8 eV, so only differences between one element's crystals should be set against measurements."}, "notes": ["The hole leaves the supercell charged. The DFT code adds 0.63 eV for its periodic images, with the electrons' permittivity of 3.2 that it gives in r²SCAN.", "Counted from the valence band's top, an energy tells as much of that top as of the atom's charge, and a spectrum that is counted from the Fermi level would lie higher.", "The sites of Ge are numbered as the structure lists them, and a value without a site is the mean over its atoms.", "The energies are the calculation's own, with no measured line to set their scale. In the supercell, the DFT code's search for a lower state of the electrons was off. Satellites, vibrations and surfaces are left out.", "The remaining notes are on the crystal's structure and ground state.", "The gap in r²SCAN is typically 20 to 30% too narrow, by our tests."], "values": {"binding_energy_from_the_valence_band_top_eV": 28.18, "binding_energy_from_the_valence_band_top_by_site_eV": {"Ge1": 28.12, "Ge2": 27.65, "Ge3": 28.41, "Ge4": 28.24}, "counted_from": "the valence band's top"}, "structure": {"cell": {"a": 11.376, "c": 4.77}, "sites": [["Sr", "3e", 0.3273, 0, 0], ["Ge", "1a", 0, 0, 0], ["Ge", "2d", "1/3", "2/3", 0.1077], ["Ge", "3f", 0.8204, 0, 0.5], ["Ge", "6g", 0.1499, 0.659, 0.6008], ["O", "3f", 0.5111, 0, 0.5], ["O", "6g", 0.0608, 0.1545, 0.237], ["O", "6g", 0.1101, 0.785, 0.7057], ["O", "6g", 0.1799, 0.5776, 0.8787], ["O", "6g", 0.2499, 0.5106, 0.3287]], "relaxed_in": "r²SCAN", "starting_structure": "a measured one from the Crystallography Open Database"}, "ground_state": {"method": "r²SCAN", "program": "dft", "energy_above_hull_meV_per_atom": 0, "magnetic_order": "none"}, "notes_on_the_results": {"notes": ["The same calculation in plain r²SCAN gives a mean of 29.82 eV. Part of that difference is the core's own, and alike in all of the element's crystals."]}, "run_times": {"this_property": ["HSE06 single point (42 atoms, 18 k-points): 51 s on 16 vCPUs (AMD EPYC).", "r²SCAN DFPT permittivity and Born charges with their ground state (42 atoms, 20 k-points, 20-point k-mesh for the density and further k-points of its own for the field's response): 41 s on 16 vCPUs (AMD EPYC).", "pydefect, image-charge correction: 2 s on 4 vCPUs (AMD EPYC).", "HSE06 ΔSCF core-level binding energy from a ground state and a spin-polarised core-hole run, 4 runs (84 atoms, 9 k-points): 9.0 to 73 min each on 32 vCPUs, summing to 2.1 h.", "r²SCAN single point (42 atoms, 18 k-points): 19 s on 4 vCPUs (Intel Xeon).", "r²SCAN ΔSCF core-level binding energy from a ground state and a spin-polarised core-hole run, 4 runs (84 atoms, 9 k-points): 56 s to 2.2 min each on 16 vCPUs (AMD EPYC), summing to 5.9 min.", "Together these used 68 vCPU-hours."]}}